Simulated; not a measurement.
{"formula": "CaPd3Ge2", "space_group": "P6/mmm", "property": "band gap", "method": {"name": "HSE06, without phonons or spin–orbit coupling", "program": "dft", "known_error": "In our tests HSE06 closed several narrow gaps, of up to 0.3 eV, and an optical one of 0.75 eV. A zero can also be false where the real crystal has a lower symmetry."}, "structure": {"cell": {"a": 5.692, "c": 3.867}, "sites": [["Ca", "1a", 0, 0, 0], ["Pd", "3g", 0.5, 0, 0.5], ["Ge", "2c", "1/3", "2/3", 0]], "relaxed_in": "r²SCAN", "starting_structure": "a calculated one from the Alexandria database"}, "values": {"band_gap_eV": 0.0}, "ground_state": {"method": "r²SCAN", "program": "dft", "energy_above_hull_meV_per_atom": 61, "band_gap_eV": 0.0, "magnetic_order": "none"}, "notes_on_the_results": {"notes": ["The remaining notes are on the crystal's structure and ground state.", "Another structure of this formula, one from Alexandria in space group C2/m, lies 53 meV per atom below the crystal."]}, "run_times": {"this_property": ["HSE06 single point with band energies (6 atoms, 175 k-points, bands at 8 k-points): 30 s on 16 vCPUs (Intel Xeon)."]}}